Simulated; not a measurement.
{"film": "amorphous In–Ga–Zn oxide (In:Ga:Zn = 3:1:2)", "defect": "an oxygen vacancy", "method": "Plane-wave PAW DFT in VASP 6.6.1, with the potentials In_d, Ga_d_GW, Zn, O and H, at 450 eV, in a periodic amorphous cell of about 72 metal atoms, made self-consistent at the one k-point (¼, ¼, ¼). Each run begins with a rough one in PBEsol, which in a charged cell gives a BRMIX warning, as it starts from neutral atoms. Every run is a single point at a structure that r²SCAN relaxed in our DFT code, in a cell that a learned potential had quenched. A defect's structure is a minimum from a search about one site. It needn't be the lowest there, nor its charge the stable one. The cell has one defect for about 100 O, and a uniform background cancels any charge. Its O are matched to the perfect film's by the least movement, which also names any vacant site, and a distance from the defect is from the nearest of that site and its H. r²SCAN and LAK are meta-GGAs, and HSE06 is a screened hybrid. A shift is a core electron's binding energy, as XPS sees it, less its element's mean in the perfect cell. An initial-state shift has no hole, and is that of the depth of r²SCAN's 1s level, for the metals too. A shift with the hole comes from the cost in total energy of taking an electron from one atom's O 1s, In 3d, Ga 2p or Zn 2p shell and out of the cell, while the valence electrons relax, without spin, and the atoms and the other core electrons are held. That cost less the 1s level's depth is set against its mean over eight O, or two atoms of that metal, drawn at random from the perfect cell, and the difference is added to the initial-state shift. A defect's cell is aligned with the perfect one on the levels of the half of the atoms that lie furthest from the defect. The atoms described are any hydroxyl's O, the nearest metal to any H on metal and, where electrons are trapped, the nearby metal or pair of metals whose spheres gain most s electrons in r²SCAN. Beside an H, those must also match the metals that hold the electrons in our DFT code. If that leaves no O or no metal, the most changed one is added, which is that within 4 Å whose 1s level the defect moves most, up or down. In, Ga and Zn count as bonded to O within 2.65, 2.35 and 2.5 Å, and to H within 2.45, 2.2 and 2.25, and H to O within 1.3.", "film's_making": "The film is modelled by 7 cubic, periodic and stoichiometric cells of 168 atoms, with no surface and no hydrogen of their own. A learned potential cooled each from a melt, at 10 K/ps from 1,900 to 700 K, at no pressure. 1 more of this film's cells was dropped for beginning to crystallise. r²SCAN relaxed the cells to zero pressure, though a cube keeps a shear stress of about 1 GPa, and aged them: it put a vacancy (neutral, and +2) or a proton at each O, or a hydride beside each metal atom, relaxed, undid that and relaxed again, and kept any form that was over 0.04 eV lower with no O–O or metal–metal bond. A wider search can still find lower ones. A sputtered or ALD film isn't made so, and its structure may differ.", "known_errors": "An initial-state shift can have the wrong sign beside a defect: in our first 450 or so defects, r²SCAN's hole added 0.4 to 1.0 eV at a hydroxyl, and took 0.3 to 1.0 eV from a metal with trapped electrons, 0.2 ± 0.1 from a hydride's metal and 0.1 ± 0.2 from an O beside a vacancy. Beside a charged defect that was alone, with no free carriers, the shifts would be roughly 0.2 eV higher for each positive charge and lower for each negative one, which can be 100% of them, and that isn't added. The few drawn atoms leave the zero of the shifts with a hole unsure by about 0.04 eV, or 8% of a shift of 0.5 eV. In five defects' cells, a cutoff of 600 eV or four k-points moved r²SCAN's shifts by at most 0.01 eV, or 2% of their mean size. Between gases, such shifts were within about 5% of those of PySCF with all electrons, though each metal had only two or three gases. No larger cell was tried, and no second code has repeated a film.", "lab_check": "Against hydroxyls' measured O 1s shifts in eight crystalline hydroxides and oxyhydroxides, r²SCAN's were 14% (0.16 eV) off on average, mostly too small, which passes our bar of 25%. LAK's and HSE06's were 12% off. In amorphous InGaZnO₄, ZnGa₂O₄ and ZnAl₂O₄, seven separations of O 1s from a metal's line, less the same in that metal's own oxide, were 92% (0.23 eV) off in r²SCAN, which misses that bar, though the sources themselves scatter by 0.1 to 0.3 eV. The shifts of metal–metal bonds in GaSe and InSe had the right sign and were 33% too small, but are too few for a test. No shift at a vacancy or a hydride was checked.", "series": "XPS shifts: oxygen vacancies in amorphous In–Ga–Zn oxide (In:Ga:Zn = 3:1:2)", "cell": {"name": "cell 3, site 78", "atoms_with_no_defect": "In36 Ga12 Zn24 O96", "side_Å": 13.04, "film's_density_g/cm³": 6.19}, "charge": "+2", "metals_about_the_vacant_site_in_the_perfect_film": "InZn2", "atoms_within_4_Å_of_the_defect_or_described_below,_by_their_numbers_in_this_cell,_xyz_in_Å": "the vacant site: 0.00 0.00 0.00; O 116: 2.09 0.43 0.30; Zn 55: -1.49 -1.08 1.19; In 34: 2.03 -1.16 -1.09; O 158: -0.06 -1.39 2.32; O 140: -1.53 0.33 -2.37; Zn 71: -0.79 2.06 -1.82; O 106: -2.10 -2.09 -0.37; O 165: 0.38 -2.34 -1.99; Zn 50: 0.89 0.17 3.06; O 150: 1.59 0.12 -2.78; O 111: -2.73 0.26 1.70; In 20: 1.99 2.50 0.46; O 144: 0.95 2.78 -1.45; O 160: -1.57 2.87 -0.15; O 142: 2.65 -2.29 0.56; Ga 36: -0.80 -3.37 -0.92; Zn 62: -3.02 1.84 0.56; O 151: 1.48 2.04 2.64; Zn 63: 1.35 -2.82 1.89; In 27: -0.15 -0.71 -3.61; In 14: -3.21 -0.85 -1.90; In 32: 3.57 -0.55 1.58", "about_this_form": ["The perfect film here is a lower form of the cell, to which the search for this defect led, though the drawn atoms are the first form's."], "atoms": [{"line": "O 1s of atom 106", "is": "the most changed O within 4 Å", "neighbours_(and_how_many_O_each_metal_has)": "Ga at 1.90 Å (4 O), Zn at 1.96 Å (3 O), Zn at 2.08 Å (4 O), In at 2.26 Å (5 O)", "from_the_defect_Å": 2.98, "in_the_perfect_film": "Ga at 1.91 Å (4 O), Zn at 2.00 Å (4 O), Zn at 2.07 Å (4 O), In at 2.27 Å (5 O)", "moved_from_there_Å": 0.13, "initial-state_shift_in_r²SCAN_eV": 1.24, "of_which_the_change_from_the_perfect_film_eV": 0.53, "shift_with_the_hole_eV": {"r²SCAN": 1.21, "LAK": 1.23, "HSE06": 1.27}}, {"line": "Zn 2p of atom 55", "is": "the most changed metal within 4 Å", "neighbours": "O at 1.85, 1.89 and 1.96 Å; nearest metal Zn at 2.98 Å", "from_the_defect_Å": 2.19, "in_the_perfect_film": "O at 1.90, 1.94, 1.96 and 2.07 Å; nearest metal Zn at 3.07 Å", "moved_from_there_Å": 0.3, "initial-state_shift_in_r²SCAN_eV": 0.94, "of_which_the_change_from_the_perfect_film_eV": 1.41, "shift_with_the_hole_eV": {"r²SCAN": 0.79, "LAK": 0.77, "HSE06": 0.85}}], "other_atoms_within_4_Å": {"columns": "the atom (and its neighbours), its distance from the defect in Å, its initial-state shift in r²SCAN, and the change in that from the perfect film, in eV", "rows": ["O 116 (In3) 2.15 -0.36 0.27", "In 34 (5 O, was 6 O) 2.58 0.35 0.56", "O 158 (InZn3) 2.71 0.06 0.53", "O 140 (In3Zn) 2.84 0.44 0.20", "Zn 71 (4 O) 2.86 0.31 0.74", "O 165 (In2GaZn) 3.10 0.82 0.29", "Zn 50 (4 O) 3.19 -0.30 -0.16", "O 150 (In3Zn) 3.20 0.14 0.18", "O 111 (Zn4) 3.22 0.26 0.36", "In 20 (6 O) 3.23 0.38 0.33", "O 144 (In2Zn2) 3.27 -0.07 0.15", "O 160 (GaZn2) 3.28 0.04 0.20", "O 142 (In2Zn, was In2Zn2) 3.55 -0.23 -0.41", "Ga 36 (4 O) 3.58 0.52 0.11", "Zn 62 (4 O) 3.58 0.04 -0.03", "O 151 (In3Zn) 3.65 -0.19 -0.11", "Zn 63 (5 O) 3.65 0.04 0.10", "In 27 (5 O) 3.68 0.46 0.07", "In 14 (5 O) 3.82 0.40 0.12", "In 32 (6 O) 3.94 -0.61 -0.26"]}, "initial-state_shifts_in_r²SCAN_of_the_cell's_95_O": {"mean_change_from_the_perfect_film_of_the_11_within_4_Å_eV": 0.2, "greatest_eV": {"here": 1.24, "at_the_same_sites_in_the_perfect_film": 0.99}, "number_over_+0.8_eV": {"here": 5, "at_the_same_sites_in_the_perfect_film": 2}}, "rough_addition_to_the_shifts_beside_the_defect_if_it_were_alone,_with_no_background_or_free_carriers,_as_a_point_charge_in_the_film's_calculated_static_permittivity_eV": 0.37, "mean_seconds_for_one_hole_on_16_vCPUs,_with_the_last_two_starting_from_r²SCAN's_orbitals": {"the start in PBEsol": 216, "r²SCAN": 361, "LAK": 555, "HSE06": 2684}, "run_times": ["r²SCAN ground state, with core levels and field gradients, in VASP, 2 runs (167 to 168 atoms): 605 to 640 s each on 16 vCPUs (AMD EPYC).", "single points with a core hole in r²SCAN, then LAK, then HSE06, in VASP, 2 runs (167 atoms): 3,441 to 4,193 s each on 16 vCPUs (AMD EPYC, Intel Xeon).", "LAK ground state, with core levels and field gradients, in VASP (167 atoms): 810 s on 16 vCPUs (Intel Xeon).", "HSE06 ground state, with core levels and field gradients, in VASP (167 atoms): 4,031 s on 16 vCPUs (AMD EPYC)."]}